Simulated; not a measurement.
{"formula": "Sr2Co(OH)6", "space_group": "P2_1/c", "property": "dielectric response", "method": {"name": "r²SCAN+U (U = 2.3 eV on Co) finite displacements for the vibrations and the Born charges, by forces and Berry phases, and HSE06 perturbation theory for the electronic permittivity, at 0 K, in its magnetic order", "program": "dft", "known_error": "In our tests of this method on magnetic insulators in which HSE06 gave a value, most of them with a U, the electronic permittivity was typically 5% from the measured one (12 crystals, whose mean errors reached 10%), and the static one typically 7% (15, many measured at room temperature, whose mean errors reached 21%), but no tested crystal was molecular or hydrogen-bonded."}, "notes": ["Perturbation theory here doesn't take r²SCAN with spin, so the electronic permittivity is HSE06's, on the same structure.", "Harmonic stretches of bonds to H lie several per cent above the real ones.", "Any group that turns in the real crystal, and would add to the static permittivity, is held here in one orientation.", "The indices and the reflectance, at normal incidence, hold well below the gap and above the vibrations, and the polarisability is by Clausius and Mossotti's relation. A single permittivity is a mean over directions, and the single index and the reflectance follow from the mean electronic permittivity. The principal indices are listed lowest first, and the birefringence is their spread.", "Tensors have x along a and y in the plane of a and b, and a Born tensor is that of the atom at its site's listed position, with a row for each direction of the field. An element's sites are numbered in the structure's order.", "The listed frequencies are harmonic, at Γ and transverse, with each degenerate set given once. Stability away from Γ wasn't calculated.", "The remaining notes are on the crystal's structure and ground state.", "In our tests on oxides, the gap in r²SCAN with a U missed measured ones by 0.5 eV on average, and was about as often too wide as too narrow.", "r²SCAN+U can choose the wrong magnetic order, or give one to a crystal that really has none."], "structure": {"cell": {"a": 5.726, "b": 6.175, "c": 9.884, "beta": 125.07}, "sites": [["Sr", "4e", 0.2804, 0.0743, 0.7472], ["Co", "2a", 0, 0, 0], ["O", "4e", 0.1438, 0.0295, 0.2494], ["O", "4e", 0.2209, 0.7158, 0.0489], ["O", "4e", 0.3726, 0.2047, 0.0524], ["H", "4e", 0.2993, 0.5722, 0.8128], ["H", "4e", 0.2768, 0.1854, 0.4672], ["H", "4e", 0.3066, 0.7111, -0.0114]], "relaxed_in": "r²SCAN+U (U = 2.3 eV on Co)", "starting_structure": "a measured one from the Crystallography Open Database"}, "values": {"static_permittivity": 11.7, "electronic_permittivity": 2.89, "ionic_permittivity": 8.84, "refractive_index": 1.7, "principal_refractive_indices": [1.695, 1.701, 1.702], "birefringence": 0.007, "reflectance_below_the_gap": 0.067, "electronic_polarisability_Å3_per_formula_unit": 13.2, "static_permittivity_tensor": [[12.3, 0, 1.9], [0, 8.71, 0], [1.9, 0, 14.2]], "electronic_permittivity_tensor": [[2.9, 0, 0], [0, 2.87, 0], [0, 0, 2.89]], "born_charges_e": [{"site": "Sr", "mean": 2.45, "tensor": [[2.43, -0.05, 0.01], [-0.1, 2.48, -0.07], [0.01, -0.07, 2.43]]}, {"site": "Co", "mean": 2.07, "tensor": [[1.99, -0.01, -0.01], [-0.02, 2.13, 0.07], [-0.02, 0.05, 2.08]]}, {"site": "O1", "mean": -1.58, "tensor": [[-1.49, -0.11, 0.11], [-0.12, -1.48, -0.09], [0.16, -0.05, -1.78]]}, {"site": "O2", "mean": -1.52, "tensor": [[-1.45, 0.06, -0.15], [0.05, -1.67, 0.09], [-0.17, 0.04, -1.44]]}, {"site": "O3", "mean": -1.67, "tensor": [[-1.78, -0.22, 0.07], [-0.18, -1.62, -0.06], [0.01, -0.06, -1.6]]}, {"site": "H1", "mean": 0.43, "tensor": [[0.41, 0.11, 0.08], [0.1, 0.46, 0.12], [0.08, 0.11, 0.41]]}, {"site": "H2", "mean": 0.46, "tensor": [[0.35, -0.04, -0.11], [-0.03, 0.44, 0.11], [-0.1, 0.12, 0.59]]}, {"site": "H3", "mean": 0.4, "tensor": [[0.53, 0.06, -0.02], [0.06, 0.32, 0.04], [0.02, 0.06, 0.36]]}], "infrared_active_frequencies_cm-1": [97, 102, 107, 128, 130, 142, 154, 157, 174, 191, 199, 215, 224, 247, 251, 261, 276, 288, 292, 307, 310, 324, 355, 359, 371, 416, 421, 669, 677, 719, 723, 744, 747, 787, 811, 859, 879, 947, 970, 3634, 3634, 3635, 3638, 3705, 3706], "permittivity_that_each_adds": [0.0, 0.71, 0.05, 0.03, 2.34, 1.32, 0.02, 0.11, 0.47, 0.98, 0.39, 0.32, 0.08, 0.0, 0.13, 0.3, 0.01, 0.38, 0.41, 0.02, 0.12, 0.0, 0.0, 0.02, 0.1, 0.04, 0.11, 0.01, 0.04, 0.09, 0.02, 0.04, 0.04, 0.02, 0.0, 0.05, 0.0, 0.04, 0.0, 0.01, 0.0, 0.01, 0.0, 0.01, 0.0], "other_optical_frequencies_cm-1": [92, 93, 116, 119, 128, 136, 165, 187, 196, 198, 208, 225, 237, 242, 246, 272, 273, 306, 322, 333, 338, 365, 426, 431, 610, 620, 676, 682, 723, 725, 820, 825, 904, 907, 969, 992, 3615, 3615, 3646, 3655, 3703, 3704], "highest_polar_longitudinal_frequency_cm-1": 3718}, "ground_state": {"method": "r²SCAN+U", "program": "dft", "energy_above_hull_meV_per_atom": 0, "magnetic_order": "antiferromagnetic"}, "notes_on_the_results": {"notes": ["Of the 8.84 that the ions add to the mean permittivity, 2.34 comes from the vibration at 130 cm⁻¹ (kinetic energy 37% Sr, 31% Co and 31% O), 1.32 from that at 142 cm⁻¹ (44% O, 27% Sr and 27% Co) and 0.98 from that at 191 cm⁻¹ (40% O, 35% Co and 24% Sr). The lowest vibration that adds 0.1 or more is at 102 cm⁻¹ (49% Sr, 31% Co and 18% O), and adds 0.71. The polar vibrations' mean frequency, weighted by what each adds and taken over inverse squares, is 156 cm⁻¹.", "The lowest optical vibration's kinetic energy is 88% Sr, and the highest one's 94% H.", "The structure's symmetry forbids piezoelectricity.", "For comparison, the crystal was relaxed again and calculated wholly in PBEsol, with a U of 3.32 eV on Co. Its volume there is 3.6% smaller. Its gap on the k-mesh is then 2.78 eV. That gives a mean electronic permittivity of 3.36 and a static one of 14.8, with the lowest vibration at 83 cm⁻¹. That relaxation, and any run in PBEsol with phonons or Berry phases, count in this record's times, but not in its values."]}, "run_times": {"this_property": ["r²SCAN+U finite-difference Γ-point phonons with their ground state (30 atoms, 36 k-points, spin-polarised): 17 min on 16 vCPUs (AMD EPYC).", "r²SCAN+U single point with Berry-phase polarisation, 46 runs (30 atoms, 48 k-points, spin-polarised): 9 to 29 s each on 16 vCPUs, summing to 16 min.", "HSE06 single point (30 atoms, 12 k-points, spin-polarised): 35 s on 16 vCPUs (AMD EPYC).", "HSE06 DFPT permittivity and Born charges with their ground state (30 atoms, 12 k-points, further k-points of its own for the field's response, spin-polarised): 6.0 min on 16 vCPUs (AMD EPYC).", "PBEsol+U single point, 3 runs (30 atoms, spin-polarised): from 9 s (36 k-points) to 28 s (140 k-points) on 16 vCPUs (AMD EPYC), summing to 46 s.", "PBEsol+U search for the lowest filling of the orbitals (30 atoms, 12 k-points, spin-polarised, light settings): 19 s on 4 vCPUs (AMD EPYC).", "PBEsol+U relaxation (30 atoms, 36 k-points, spin-polarised, 7 steps): 24 s on 16 vCPUs (AMD EPYC).", "PBEsol+U single point with band energies, 2 runs (30 atoms, 140 k-points, spin-polarised): 26 s (bands at 44 k-points) and 60 s (bands at 147 k-points) on 16 vCPUs.", "PBEsol+U DFPT Γ-point phonons, permittivity and Born charges with their ground state (30 atoms, 60 k-points, 96-point k-mesh for the field's response in a reduced basis, spin-polarised): 65 min on 16 vCPUs (AMD EPYC).", "Together these used 29 vCPU-hours."]}}